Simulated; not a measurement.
{"formula": "Cs2MgGe3Se8", "space_group": "P2_12_12_1", "property": "relaxed structure and ground state", "method": {"name": "PBEsol", "program": "dft", "in_general": "The crystal is relaxed with density functional theory in a plane-wave PAW code, using PBEsol, a GGA functional, with spin. DFT starts from a learned potential's guess (PET-MAD or PET-OMat) where that lies near the starting structure, and from the starting structure too where the guess goes far. A few collinear magnetic orders are tried wherever a moment survives, and the relaxation keeps the starting symmetry unless such an order lowers it. All this is at 0 K, for perfectly ordered crystals, without zero-point energy, spin–orbit coupling, a Hubbard U or long-range dispersion forces."}, "structure": {"cell": {"a": 7.646, "b": 12.755, "c": 17.661}, "sites": [["Cs", "4a", 0.2209, 0.1947, 0.3483], ["Cs", "4a", 0.242, 0.123, 0.9463], ["Mg", "4a", 0.0162, 0.0026, 0.6522], ["Ge", "4a", 0.0114, 0.5269, 0.3462], ["Ge", "4a", 0.2347, 0.555, 0.678], ["Ge", "4a", 0.2428, 0.5587, 0.0182], ["Se", "4a", -0.0069, 0.4042, 0.4509], ["Se", "4a", 0.011, 0.9131, 0.2635], ["Se", "4a", 0.0078, 0.1299, 0.7655], ["Se", "4a", 0.0144, 0.1224, 0.5339], ["Se", "4a", 0.2126, 0.3729, 0.6436], ["Se", "4a", 0.2352, 0.1344, 0.1508], ["Se", "4a", 0.2332, 0.3759, 0.0513], ["Se", "4a", 0.2378, 0.371, 0.8424]], "relaxed_in": "PBEsol", "starting_structure": "a measured one from the Crystallography Open Database", "before_relaxation": {"space_group": "P2_12_12_1", "cell": {"a": 7.663, "b": 12.724, "c": 17.772}, "sites": [["Cs", "4a", 0.2306, 0.1874, 0.3483], ["Cs", "4a", 0.2442, 0.1261, 0.9462], ["Mg", "4a", 0.0193, 0.001, 0.6524], ["Ge", "4a", 0.0168, 0.5255, 0.3467], ["Ge", "4a", 0.235, 0.5501, 0.6776], ["Ge", "4a", 0.2399, 0.56, 0.017], ["Se", "4a", 0, 0.4027, 0.4497], ["Se", "4a", 0.0038, 0.9127, 0.2622], ["Se", "4a", 0.0089, 0.1212, 0.7677], ["Se", "4a", 0.0154, 0.1207, 0.5353], ["Se", "4a", 0.221, 0.3694, 0.6402], ["Se", "4a", 0.2285, 0.1313, 0.1501], ["Se", "4a", 0.2341, 0.3796, 0.053], ["Se", "4a", 0.2365, 0.3719, 0.8435]]}}, "values": {"volume_Å3_per_atom": 30.76, "density_g_per_cm3": 4.4, "formation_energy_eV_per_atom": -0.703, "band_gap_eV": 1.47, "least_direct_gap_eV": 1.47, "magnetic_order": "none"}, "measured": ["Measured at an unlisted temperature: a = 7.663 Å, b = 12.724 Å and c = 17.772 Å (Morris et al., Chemistry of Materials, 2013; COD 4001805). The relaxed volume is 0.6% smaller. In the measured cell, the relaxed fractional coordinates put every atom within 0.12 Å of its measured place."], "notes_on_the_results": {"notes": ["Relaxed Cs₂MgGe₃Se₈: space group P2_12_12_1, 56 atoms in the primitive cell, 30.76 Å³ per atom, 4.40 g/cm³", "Neighbours: Cs1 has 10 Se at 3.57 to 4.30 Å [1 more Se at 4.86 Å]. Cs2 has 9 Se at 3.62 to 3.96 Å. Mg has 4 Se (1 at 2.57, 2 at 2.58 and 1 at 2.59 Å) [MgSe₄ tetrahedron, angles 97 to 117°]. Ge1, Ge2 and Ge3 have 4 Se at 2.31 to 2.43 Å [GeSe₄ tetrahedron, angles 97 to 117°]. Se1 has 2 Ge at 2.39 and 2.43 Å (102° apart) and 3 Cs (1 at 3.67, 1 at 3.78 and 1 at 4.30 Å). Se2 and Se7 have 2 Ge at 2.39 to 2.43 Å (82 to 100° apart) and 3 Cs at 3.72 to 4.21 Å. Se3 and Se6 have 1 Ge at 2.31 to 2.33 Å, 1 Mg at 2.58 Å and 2 Cs at 3.57 to 3.72 Å. Se4 has 1 Ge at 2.32 Å, 1 Mg at 2.59 Å and 3 Cs (1 at 3.75, 1 at 3.85 and 1 at 3.96 Å). Se5 has 2 Ge at 2.40 and 2.41 Å (83° apart) and 2 Cs at 3.86 and 3.98 Å. Se8 has 1 Ge at 2.32 Å, 1 Mg at 2.57 Å and 1 Cs at 3.66 Å. The shortest Ge–Ge distance is 3.18 Å and Mg–Ge 3.62 Å.", "Formation energy: −0.703 eV per atom, from bcc Cs (space group Im-3m), hcp Mg (space group P6_3/mmc), Ge (space group Fd-3m) and trigonal Se (space group P3_121).", "Magnetism: no moments survive from a start with parallel spins.", "Band gap (PBEsol): 1.47 eV, direct, at Γ."]}, "run_times": {"this_calculation": ["The learned potential PET-MAD, first guess at the structure, which DFT may not use (56 atoms): 18 s on 4 vCPUs (AMD EPYC).", "PBEsol single point, 2 runs (56 atoms): 50 s (6 k-points, spin-polarised) and 80 s (45 k-points) on 16 vCPUs.", "PBEsol relaxation (56 atoms, 6 k-points, 7 steps): 53 s on 16 vCPUs (AMD EPYC).", "PBEsol single point with band energies, 3 runs (56 atoms, 8 k-points): from 51 s (bands at 8 k-points) to 1.7 min (bands at 27 k-points) on 16 vCPUs (Intel Xeon), summing to 4.0 min.", "Together these used 1.9 vCPU-hours."]}}